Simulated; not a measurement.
{"formula": "SrMo0.5Fe0.5O3", "space_group": "Pm-3m", "property": "random alloy", "of": {"alloy": "SrMo1-xFexO3", "x": 0.5}, "method": {"name": "r²SCAN+U (U = 2.5 eV on Fe and 2.7 eV on Mo) on a special quasirandom cell of 80 atoms, at 0 K and without the entropy of mixing; the gap is HSE06's without spin–orbit coupling, from that cell's highest filled level to its lowest empty one", "program": "The DFT code, and icet 4.0 for the arrangement", "known_error": "In our tests on 44 magnetic insulators of 3d metals, HSE06 missed the measured gap, mostly an edge of absorption, by 0.7 eV on average, and was usually too wide."}, "notes": ["The gap is that of one small arrangement, whose outermost levels may lie on a few atoms, so it can differ in a larger cell.", "HSE06 can hold up the moments of an open d shell, and open a false gap in a compound that is really a metal, or make a real gap far too wide.", "r²SCAN+U can choose the wrong magnetic order for an end member, or give one to a crystal that really has none.", "The distances are means over each shared site's 6 nearest atoms.", "The formation energy is relative to fcc Sr (ferromagnetic in r²SCAN, unlike the real metal; the moments lower that metal by about 8 meV per Sr atom), Fe's fitted energy, Mo's fitted energy and O₂'s fitted energy."], "caution": "Some of these results are doubtful; see the notes after them.", "values": {"band_gap_eV": 1.22, "mixing_energy_meV_per_atom": -124.6, "interaction_parameter_eV_per_shared_site": -2.492, "formation_energy_eV_per_atom": -2.546, "net_spin_moment_μB_per_atom": 0.0, "mean_sizes_of_spin_moments_in_atomic_spheres_μB": {"Fe": 3.89, "Mo": 0.47, "O": 0.05}, "density_g_per_cm3": 5.67, "volume_Å3_per_atom": 12.4, "volume_above_vegards_law_percent": 2.1, "mean_nearest_neighbour_distances_Å": {"Mo–O": 1.96, "Fe–O": 2.02}}, "measured": ["Measured on undoped Sr2FeMoO6 (double perovskite, P4/mmm): band gap 0 eV (metallic, no gap)."], "structure": {"cell": {"a": 3.957}, "sites": [["Sr", "1a", 0, 0, 0], [{"Mo": 0.5, "Fe": 0.5}, "1b", 0.5, 0.5, 0.5], ["O", "3c", 0, 0.5, 0.5]], "relaxed_in": "r²SCAN+U", "starting_structure": "one between the relaxed SrMoO3 and SrFeO3, both begun in the structure of SrMoO3, which is a calculated one from the Materials Project"}, "ground_state": {"method": "r²SCAN+U", "program": "dft", "energy_above_hull_meV_per_atom": 12}, "notes_on_the_results": {"notes": ["Those differ slightly, which adds to the error of any difference between the runs, and can by itself fail a check.", "By a learned potential, SrMoO3 would distort in this structure and gain 33 meV per atom. Its energy and volume leave that out, while the alloy's cell was free to distort, so the mixing energy may be too low, and the departure from Vegard's law may be the distortion's.", "Among measured and predicted phases the hull is of Sr2FeMoO6 (P2_1/c), and lies 137 meV per atom below the end members in this structure, from which the mixing energy is taken.", "The cell's spins were started in the antiferromagnetic order that was found for SrMoO3, with its ions' orbitals filled as in the end members. Another cell, which was started in SrFeO3's order, gave a mixing energy of −106.3 meV per atom, at x = 0.5. No other start was tried, so a lower state may exist, and a real alloy's spins may be disordered. The mixing energy is taken from each end member's own lowest state, which for SrFeO3 is ferromagnetic.", "The structure is the supercell's average, in SrMoO3's symmetry, and the atoms lie up to 0.38 Å from its sites. A learned potential took the relaxation's first steps, and DFT finished it.", "The crystal lies 12 meV per atom above another structure of this formula, one from our own calculations in space group P2_1/c. That structure has a formation energy of −2.558 eV per atom and 12.3 Å³ per atom, and is listed with 20 atoms in its primitive cell. On its own mesh of k-points, that structure's gap is 0.2 eV in r²SCAN+U (a full calculation may find another magnetic order, and a gap that differs by about 1 eV).", "Another structure of this formula, one from the Materials Project in space group P-1, lies 6 meV per atom below the crystal."]}, "run_times": {"this_property": ["r²SCAN+U single point, 45 runs: from 3 s (5 atoms, 500 k-points, light settings) to 20 s (10 atoms, 648 k-points, spin-polarised) on 4 vCPUs (AMD EPYC), summing to 5.7 min.", "r²SCAN+U single point, 4 runs (20 atoms, 128 k-points, spin-polarised, light settings): 6 to 16 s each on 16 vCPUs, summing to 36 s.", "r²SCAN+U search for the lowest filling of the orbitals, 6 runs (spin-polarised, light settings): from 4 s to 1.9 min (both of those: 10 atoms, 36 k-points) on 4 vCPUs, summing to 3.0 min.", "r²SCAN+U relaxation, 2 runs (5 atoms, spin-polarised, 5 steps): 11 s (686 k-points) and 13 s (588 k-points) on 4 vCPUs (AMD EPYC).", "r²SCAN+U relaxation, 10 runs (spin-polarised): from 8 s (10 atoms, 648 k-points, 4 steps) to 19 s (10 atoms, 700 k-points, 4 steps) on 16 vCPUs (AMD EPYC), summing to 2.1 min.", "r²SCAN+U single point, 10 runs (light settings): from 3 s (5 atoms, 7×7×7 k-mesh, spin-polarised) to 14 s (20 atoms, 108 k-points, spin-polarised) on 4 vCPUs, summing to 75 s.", "r²SCAN+U single point (20 atoms, 128 k-points, spin-polarised, light settings): 13 s on 16 vCPUs (AMD EPYC).", "r²SCAN+U relaxation (10 atoms, 300 k-points, spin-polarised, 6 steps): 36 s on 16 vCPUs (AMD EPYC).", "r²SCAN+U single point with band energies (10 atoms, 648 k-points, bands at 165 k-points, spin-polarised): 9 s on 16 vCPUs (AMD EPYC).", "The learned potential PET-OMat, first guess at the structure, which DFT may not use (10 atoms): 7 s on 4 vCPUs (Intel Xeon).", "r²SCAN+U single point, 23 runs (spin-polarised): from 8 s (10 atoms, 48 k-points, light settings) to 47 s (10 atoms, 784 k-points) on 4 vCPUs, summing to 5.7 min.", "r²SCAN+U single point, 9 runs (spin-polarised): from 7 s (20 atoms, 108 k-points, light settings) to 17 min (80 atoms, 5×5×5 k-mesh) on 16 vCPUs (AMD EPYC), summing to 30 min.", "r²SCAN+U relaxation, 6 runs (spin-polarised): from 14 s (10 atoms, 320 k-points, 5 steps) to 14 min (80 atoms, 48 k-points, 7 steps) on 16 vCPUs (AMD EPYC), summing to 27 min.", "r²SCAN+U single point with band energies, 4 runs (spin-polarised): from 7 s (5 atoms, 1,458 k-points, bands at 333 k-points) to 23 min (80 atoms, 5×5×5 k-mesh, bands at 119 k-points) on 16 vCPUs (AMD EPYC), summing to 60 min.", "r²SCAN+U single point with band energies (5 atoms, 1,458 k-points, bands at 27 k-points, spin-polarised): 16 s on 4 vCPUs (Intel Xeon).", "The learned potential PET-OMat, relaxations of the shaken end members, with the choice of their supercell (80 atoms): 1.9 min on 4 vCPUs (AMD EPYC).", "icet and the learned potential PET-OMat, search for a special quasirandom structure, and its relaxation to start DFT from (80 atoms): 1.8 min on 4 vCPUs (AMD EPYC).", "r²SCAN+U relaxation, unconverged (80 atoms, 48 k-points, spin-polarised, 6 steps): 73 min on 32 vCPUs (AMD EPYC).", "r²SCAN+U relaxation, unconverged, 2 runs (80 atoms, 48 k-points, spin-polarised, 6 steps): 22 min each on 16 vCPUs (AMD EPYC).", "HSE06 single point with band energies, 2 runs (80 atoms, 8 k-points, bands at 2 k-points, spin-polarised): 4.6 to 6.2 min each on 32 vCPUs.", "PBEsol+U single point, 2 runs (80 atoms, 4 k-points, spin-polarised): 24 to 28 s each on 16 vCPUs (AMD EPYC).", "PBEsol+U search for the lowest filling of the orbitals (80 atoms, 4 k-points, spin-polarised, light settings): 11 min on 16 vCPUs (AMD EPYC).", "Together these used 93 vCPU-hours.", "Its runs, timed or not, include those on its pure end members."]}}